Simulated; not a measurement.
{"property": "how strain changes a hop's barrier", "host": "monoclinic ZrO2", "formula": "ZrO2", "defect": "C on a site of O paired with a vacancy of O", "symbol": "C_O–v_O", "method": "Plane-wave PAW DFT, in a supercell of 144 sites with one k-point away from Γ, Gaussian smearing of 0.01 eV and no symmetry, at 0 K and without vibrations, dispersion or spin–orbit coupling. The starts are the lowest form and the highest saddle of the lowest path for long-range travel that a search with elastic bands had found in r²SCAN, without strain and with an older build. That path keeps the vacancy within 4.3 Å of the guest. r²SCAN relaxed the atoms to 0.005 eV/Å without strain, and to 0.01 at each strain of the series. The saddle, to twice those forces, came from a minimum-mode search that tested its curvature and order once but not its ends, and was mostly followed by relaxations across that mode and our own Newton steps along it. HSE06 and PBEsol each moved the atoms again, without strain. Each method has its own lattice and elastic constants, and its cutoff's middle is 570 eV in r²SCAN, 510 eV in HSE06 and 510 eV in PBEsol. Each relaxed cell was searched for lower electronic states. A strained one starts from the unstrained structure and magnetic order, so another form may come lower under strain. Dipoles come from the stress less the perfect supercell's, averaged over the defect's own symmetry.", "known_error": "This kind missed its check against measurements. The main methods missed five measured migration volumes, all small, by 93% of their mean size on average. Only one was in a host with a gap, germanium, where r²SCAN has the right sign but over twice the size. No saddle's anisotropy was checked. A migration volume can depend on the supercell's size, mostly in oxides and Ge. In r²SCAN a larger supercell changed 13 of 77 migration volumes by over 10% and 0.5 Å³, with a median of 19% among those. Ten of them were among the 32 in oxides, and two among the five in Ge.", "definitions": "Strain and stress are positive in tension. The conventional cell's a lies along x and its b in the plane of x and y, and tensors are listed as xx, yy, zz, yz, xz and xy. The elastic dipole is minus the formation energy's slope in the strain, with the atoms' chemical potentials fixed. The relaxation volume is that energy's slope in the pressure, where 1 Å³ is 6.24 meV/GPa. It's the crystal's change of volume at a fixed number of sites. An atom's listed neighbours are only its nearest, and may leave out bonds that are over about a tenth longer. So these volumes and the series leave out the new site that a vacancy's atom may take elsewhere, which its formation volume and enthalpy would include. The barrier is the saddle's energy over the lowest form's, which needn't lie beside it, and leaves out the defect's formation. The migration dipole is the saddle's less the mean over the lowest form's orientations, and a positive migration volume means that pressure raises the barrier. Under biaxial strain the crystal is a film on the named plane with a free face, and under uniaxial stress a bar along the named direction with free sides, both by linear elasticity.", "notes": ["This charge needn't be the stable one at a given Fermi level.", "The series changes the barrier by more than the margin at which the search met another path's top. No such rival was strained, so at the larger strains this needn't be the barrier to travel.", "Without strain, one such path runs only along one line, or any equivalent one, and the search found none as low that spreads further.", "At a biaxial strain of -2% in r²SCAN, the saddle may have changed its form, as an atom moved 0.21 Å and its energy is 16 meV lower than the stresses account for."], "host_crystal": {"space_group": "P2_1/c", "a_b_c_Å": {"r²SCAN": [5.153, 5.225, 5.33], "HSE06": [5.15, 5.197, 5.323], "PBEsol": [5.128, 5.211, 5.296]}, "β_in_r²SCAN_degrees": 99.4, "volume_per_atom_Å3": {"r²SCAN": 11.8, "HSE06": 11.71, "PBEsol": 11.63}, "bulk_modulus_GPa": {"r²SCAN": 176, "HSE06": 203, "PBEsol": 170}, "elastic_constants_in_r²SCAN_GPa": {"C11": 320, "C12": 175, "C13": 88, "C15": 48, "C22": 399, "C23": 166, "C25": -6, "C33": 248, "C35": 9, "C44": 86, "C46": -10, "C55": 89, "C66": 130}, "band_gap_eV": {"r²SCAN": 4.15, "HSE06": 5.3, "PBEsol": 3.59}, "gap_under_pressure_meV_per_GPa": {"r²SCAN": 0.8, "HSE06": -3.6, "PBEsol": 6.0}}, "lowest_form": {"charge": 0, "net_spin_μB": 0, "structure_in_r²SCAN": {"point_group_within_0.1_Å": "1", "in_words": "One C has 4 Zr at 2.09 to 2.27 Å, and lies 0.37 Å from a site of O, which in the perfect crystal has 4 neighbours at a mean 2.21 Å. A site of O, which in the perfect crystal has 3 neighbours at a mean 2.09 Å, is empty, with 3 Zr at 2.27 to 2.33 Å from its middle.", "nearest_atoms_Å": ["C 0.99 -0.22 0.40", "Zr -0.20 0.94 1.67", "Zr 0.32 -1.45 -1.20", "Zr 2.31 1.23 -0.65", "Zr 1.92 -1.69 1.86", "Zr -2.90 1.41 -0.72"]}, "Bader_charges_and_volumes_in_r²SCAN": "C -1.92 e and 18.1 Å³; the perfect host's O -1.34 e and 12.7 Å³; the perfect host's Zr +2.69 e and 10.0 Å³", "elastic_dipole_eV": {"r²SCAN": [6.1, 4.5, 6.4, 0.9, -1.0, -1.8], "HSE06": [5.2, 4.5, 5.0, 1.0, -0.7, -2.0], "PBEsol": [5.9, 4.1, 6.3, 1.1, -0.9, -1.9]}, "relaxation_volume_Å3": {"r²SCAN": 5.9, "HSE06": 4.1, "PBEsol": 6.0}}, "saddle": {"charge": 0, "net_spin_μB": 0, "structure_in_r²SCAN": {"point_group_within_0.1_Å": "-1", "in_words": "One C lies between the sites, with 2 Zr at 2.03 Å. A site of O, which in the perfect crystal has 4 neighbours at a mean 2.21 Å, is empty, with 2 Zr at 2.19 Å and 2 Zr at 2.45 Å from its middle. A second has the same distances. The host's other largest moves are O by 0.44 Å, O by 0.44 Å, O by 0.33 Å and O by 0.33 Å.", "nearest_atoms_Å": ["C 0.00 0.00 0.00", "Zr -1.55 -0.17 1.30", "Zr 1.55 0.17 -1.30", "Zr -0.98 -2.18 -1.49", "Zr 0.92 -2.78 1.62", "Zr 0.98 2.18 1.49", "Zr -0.92 2.78 -1.62", "O -0.17 -3.56 -0.09", "O 0.17 3.56 0.09", "O -2.41 -1.09 -0.63", "O 2.41 1.09 0.63"]}, "Bader_charges_and_volumes_in_r²SCAN": "C -1.85 e and 19.8 Å³", "elastic_dipole_eV": {"r²SCAN": [22.8, -5.2, 22.2, -6.1, -3.0, 0.0], "HSE06": [21.7, -7.3, 21.3, -6.7, -3.0, 0.2], "PBEsol": [21.0, -3.4, 19.2, -6.0, -3.2, -0.6]}, "relaxation_volume_Å3": {"r²SCAN": 20.8, "HSE06": 14.5, "PBEsol": 19.2}}, "hop": {"largest_moves_between_its_ends": "C by (-0.4, 2.3, -0.2) Å", "barrier_eV": {"r²SCAN": 2.61, "HSE06": 2.56, "PBEsol": 2.6}, "migration_dipole_eV": {"r²SCAN": [16.7, -9.6, 15.8, -6.1, -2.0, 0.0], "HSE06": [16.5, -11.8, 16.4, -6.7, -2.3, 0.2], "PBEsol": [15.1, -7.5, 12.9, -6.0, -2.3, -0.6]}, "migration_volume_Å3": {"r²SCAN": 14.9, "HSE06": 10.5, "PBEsol": 13.2}, "slopes_of_the_barrier": {"meV_per_%_of_biaxial_strain": {"(0 0 1)": {"r²SCAN": 82, "HSE06": 99, "PBEsol": 41}}, "meV_per_%_of_strain_under_uniaxial_stress": {"[1 0 0]": {"r²SCAN": -211, "HSE06": -202, "PBEsol": -185}}}, "classical_rates_with_an_assumed_prefactor_of_1e13_per_s": {"at_400_°C": {"log10_of_hops_per_s": {"r²SCAN": -6.6, "HSE06": -6.1, "PBEsol": -6.4}, "factor_at_1_GPa_of_pressure": {"r²SCAN": 0.2, "HSE06": 0.32, "PBEsol": 0.24}, "range_of_the_methods_in_decades": 0.4}}}, "agreement_of_the_methods": "Each of the defect's volumes and slopes has 3 methods. Of the 5 that aren't close to zero, they agree on every sign, and their range is a median 30% of the largest size.", "series_in_r²SCAN": {"hydrostatic_pressure": {"volume_change_%": [-1.5, 0.0, 1.5], "pressure_GPa": [2.44, 0.0, -2.84], "lowest_form": {"change_in_formation_energy_meV": [113, 0, -84], "mean_distance_from_C_to_its_4_nearest_Zr_Å": [2.165, 2.177, 2.19], "mean_distance_from_an_empty_site_of_O_to_its_neighbours_Å": [2.28, 2.29, 2.304]}, "saddle": {"change_in_formation_energy_meV": [344, 0, -324], "mean_distance_from_C_to_its_2_nearest_Zr_Å": [2.025, 2.033, 2.044], "mean_distance_from_an_empty_site_of_O_to_its_neighbours_Å": [2.313, 2.32, 2.33]}, "barrier_eV": [2.843, 2.612, 2.373]}, "biaxial_strain_on_(0 0 1)": {"strain_%": [-2.0, -1.0, 0.0, 1.0, 2.0], "stress_GPa": [-7.99, -4.03, 0.0, 3.92, 7.67], "volume_change_per_unit_strain": 0.99, "lowest_form": {"change_in_formation_energy_meV": [66, 39, 0, -50, -111], "mean_distance_from_C_to_its_4_nearest_Zr_Å": [2.167, 2.171, 2.177, 2.183, 2.189], "mean_distance_from_an_empty_site_of_O_to_its_neighbours_Å": [2.258, 2.272, 2.29, 2.307, 2.325]}, "saddle": {"change_in_formation_energy_meV": [-372, -115, 0, -10, -90], "mean_distance_from_C_to_its_2_nearest_Zr_Å": [2.045, 2.036, 2.033, 2.036, 2.04], "mean_distance_from_an_empty_site_of_O_to_its_neighbours_Å": [2.303, 2.312, 2.32, 2.327, 2.332]}, "barrier_eV": [2.174, 2.458, 2.612, 2.653, 2.633]}, "uniaxial_stress_along_[1 0 0]": {"strain_%": [-1.0, 0.0, 1.0], "stress_GPa": [-2.08, 0.0, 2.22], "volume_change_per_unit_strain": 0.52, "lowest_form": {"change_in_formation_energy_meV": [46, 0, -42], "mean_distance_from_C_to_its_4_nearest_Zr_Å": [2.175, 2.177, 2.179], "mean_distance_from_an_empty_site_of_O_to_its_neighbours_Å": [2.287, 2.29, 2.294]}, "saddle": {"change_in_formation_energy_meV": [253, 0, -255], "mean_distance_from_C_to_its_2_nearest_Zr_Å": [2.024, 2.033, 2.043], "mean_distance_from_an_empty_site_of_O_to_its_neighbours_Å": [2.322, 2.32, 2.319]}, "barrier_eV": [2.819, 2.612, 2.399]}}, "run_times": ["r²SCAN relaxation and search for lower states of the perfect supercell, in the DFT code (144 atoms): 147 s on 8 vCPUs (AMD EPYC).", "r²SCAN relaxation and search for lower states, in the DFT code (143 atoms): 154 s on 8 vCPUs (AMD EPYC).", "r²SCAN relaxations and searches for lower states under strain of the perfect supercell, in the DFT code, 3 runs (144 atoms): 333 to 593 s each on 8 vCPUs (AMD EPYC).", "r²SCAN relaxations and searches for lower states under strain, in the DFT code (143 atoms): 1,733 s on 8 vCPUs (AMD EPYC).", "r²SCAN saddle search and search for lower states, in the DFT code (143 atoms): 619 s on 8 vCPUs (AMD EPYC).", "r²SCAN saddle searches and searches for lower states under strain, in the DFT code (143 atoms): 2,001 s on 8 vCPUs (AMD EPYC).", "HSE06 relaxation and search for lower states of the perfect supercell, in the DFT code (144 atoms): 37 s on one H200.", "HSE06 relaxation and search for lower states, in the DFT code (143 atoms): 37 s on one H200.", "HSE06 saddle search and search for lower states, in the DFT code (143 atoms): 34 s on one H200.", "PBEsol relaxation and search for lower states of the perfect supercell, in the DFT code (144 atoms): 89 s on 8 vCPUs (AMD EPYC).", "PBEsol relaxation and search for lower states, in the DFT code (143 atoms): 78 s on 8 vCPUs (AMD EPYC).", "PBEsol saddle search and search for lower states, in the DFT code (143 atoms): 83 s on 8 vCPUs (AMD EPYC)."]}